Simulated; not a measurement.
{"formula": "TmFeO3", "space_group": "Pnma", "property": "lattice thermal conductivity", "of": {"temperature_K": 300}, "method": {"name": "the phonons' Boltzmann equation with three-phonon, four-phonon and isotope scattering but none by spins, and wave-like tunnelling between branches, on forces from r²SCAN+U", "program": "Our DFT code, phono3py 4.13 and FourPhonon 1.3, with our own scripts for the force constants", "known_error": "In our test of r²SCAN near 300 K on 44 crystals that are bonded in three dimensions, it lay typically 13% above single crystals' measured values and 50% above polycrystals', and one in ten was off by a factor of 2. None of those was a metal or a magnet, or held hydrogen."}, "notes": ["The conductivity is a mean over directions, for the perfect lattice as it is at 0 K, whether or not that survives to this temperature.", "The force constants were fitted to the forces in 70 randomly displaced supercells, with Born charges found by perturbation theory in our DFT code with PBEsol+U, on the crystal as relaxed in that, with a U of 3.5 eV on Fe.", "The forces are those of the antiferromagnetic state that was calculated, at 0 K. Heat that the spins carry is left out, and so is their scattering of phonons. That scattering would lower the lattice's part, above all where the spins are disordered. In our test at 300 K, MnF₂, MnO and MnTe, and NiO and Fe₂O₃ with a U, came out at 0.7 to 1.4 times their measured conductivities, but Cr₂O₃ at 3.4 times.", "The strongest bonds set the cubic forces' share, which says little of a loosely held atom.", "The carriers' medians are weighted by the heat that each mode carries, and that of the free path needn't be the product of the other two. These medians follow whichever modes still carry the heat, so more scattering can raise them.", "Branches are counted from the lowest at each wavevector.", "The phonons' mesh has 315 wavevectors, and a listed mode's share of the heat is that of all its equivalent wavevectors together. The modes nearest Γ also stand for the longer waves that the mesh misses, so their shares, and those of the lowest frequencies, depend on the mesh.", "Tunnelling between branches is in the conductivity, and is left out of the shares of the heat and of the medians.", "The 4f levels of Tm, which scatter phonons and hold heat in a real crystal, are left out.", "An element's sites are numbered in the order in which the structure lists them.", "The heat capacity and the diffusivity too are the vibrations' alone.", "Wavevectors q are in the reciprocal axes of the conventional cell.", "Our tests of these vibrations against measurement had no crystal with a partly filled 4f shell in the core.", "The remaining notes are on the crystal's structure and ground state.", "Tm is calculated as trivalent, with its 4f electrons held in the core, so their moment and levels are left out. Its PAW file is pslibrary's, regenerated with an added f projector that was set by agreement with VASP.", "Tm's empty 4f level may really lie below the conduction band, and narrow the gap.", "In our tests on oxides, the gap in r²SCAN with a U missed measured ones by 0.5 eV on average, and was about as often too wide as too narrow.", "r²SCAN+U can choose the wrong magnetic order, or give one to a crystal that really has none."], "structure": {"cell": {"a": 5.558, "b": 7.574, "c": 5.207}, "sites": [["Tm", "4c", 0.0724, 0.25, 0.4781], ["Fe", "4a", 0, 0, 0], ["O", "4c", 0.4532, 0.25, 0.6227], ["O", "8d", 0.1934, 0.5626, 0.6898]], "relaxed_in": "r²SCAN+U (U = 2.5 eV on Fe)", "starting_structure": "a measured one from the Crystallography Open Database"}, "values": {"conductivity_W_per_m_K": 5.0, "conductivity_by_axis_W_per_m_K": {"a": 5.1, "b": 4.6, "c": 5.2}, "isotopically_pure_conductivity_W_per_m_K": 5.0, "conductivity_in_100_nm_grains_W_per_m_K": 3.3, "frequency_below_which_heat_is_carried_in_100_nm_grains_cm-1": {"50%": 76, "90%": 309}, "percent_of_heat_by_the_lowest_three_branches_in_100_nm_grains": 52, "lattice_thermal_diffusivity_mm2_per_s": 1.7, "isochoric_heat_capacity_MJ_per_m3_K": 2.99, "heat_carriers": {"median_free_path_nm": 51, "median_speed_km_per_s": 2.9, "median_lifetime_ps": 14, "percent_of_heat_capacity_that_carries_half_the_heat": 0.37}, "frequency_below_which_heat_is_carried_cm-1": {"50%": 59, "90%": 248}, "percent_of_heat_by_frequency_cm-1": {"0 to 50": 37, "50 to 100": 37, "100 to 150": 7, "150 to 200": 3, "200 to 250": 7, "250 to 300": 3, "300 to 350": 1, "350 to 400": 2, "over 400": 4}, "percent_of_heat_by_branch": {"1": 21, "2": 19, "3": 29, "4": 3, "5": 1, "6": 1, "7 to 60": 26}, "modes_that_carry_the_most_heat": [{"branch": 3, "at": "q = (1/7, 0, 0)", "equivalent_wavevectors": 2, "frequency_cm-1": 56, "speed_km_per_s": 6.0, "lifetime_ps": 37, "percent_of_heat": 7.0}, {"branch": 3, "at": "q = (0, 0, 1/9)", "equivalent_wavevectors": 2, "frequency_cm-1": 44, "speed_km_per_s": 5.9, "lifetime_ps": 49, "percent_of_heat": 6.9}, {"branch": 3, "at": "q = (1/7, 1/5, 0)", "equivalent_wavevectors": 4, "frequency_cm-1": 76, "speed_km_per_s": 5.3, "lifetime_ps": 16, "percent_of_heat": 3.8}, {"branch": 3, "at": "q = (0, 1/5, 1/9)", "equivalent_wavevectors": 4, "frequency_cm-1": 64, "speed_km_per_s": 4.8, "lifetime_ps": 18, "percent_of_heat": 3.7}, {"branch": 1, "at": "q = (1/7, 0, 1/9)", "equivalent_wavevectors": 4, "frequency_cm-1": 37, "speed_km_per_s": 3.0, "lifetime_ps": 43, "percent_of_heat": 3.3}, {"branch": 3, "at": "q = (0, 1/5, 0)", "equivalent_wavevectors": 2, "frequency_cm-1": 48, "speed_km_per_s": 4.8, "lifetime_ps": 25, "percent_of_heat": 3.2}, {"branch": 3, "at": "q = (1/7, 0, 1/9)", "equivalent_wavevectors": 4, "frequency_cm-1": 69, "speed_km_per_s": 5.6, "lifetime_ps": 12, "percent_of_heat": 3.2}, {"branch": 1, "at": "q = (0, 0, 1/9)", "equivalent_wavevectors": 2, "frequency_cm-1": 23, "speed_km_per_s": 3.1, "lifetime_ps": 76, "percent_of_heat": 2.9}], "heat_capacity_weighted_anharmonic_linewidth_percent_of_frequency": 2.6, "cubic_forces_at_classical_thermal_displacements_percent_of_harmonic": 14, "four_phonon_percent_of_heat_carrying_phonons_scattering": 12, "tunnelling_percent_of_conductivity": 10}, "ground_state": {"method": "r²SCAN+U", "program": "our DFT code", "energy_above_hull_meV_per_atom": 0, "magnetic_order_without_4f_moments": "antiferromagnetic"}, "notes_on_the_results": {"notes": ["The conductivity would be 14% higher without four-phonon scattering, and unchanged in the relaxation-time approximation.", "Our own correction for the longest sound waves, which phono3py's mesh samples poorly, gives 17% of the conductivity.", "The grains' walls are taken to scatter every phonon. The conductivity in grains includes 0.48 W/(m K) of tunnelling, which was calculated again with the walls' scattering added to the modes' widths.", "Tunnelling isn't calculated again for the mean values without four-phonon scattering and with one isotope of each element, but is held at 0.48 W/(m K).", "By the fitted force constants, the lowest optical mode at Γ is 73 cm⁻¹, with 77% of its kinetic energy on Tm and 15% on O (14% on O2); and the lowest mode of the waves that double the cell, at q = (1/2, 0, 1/2), is 57 cm⁻¹, moving the atoms mostly along b, with 78% of its kinetic energy on Tm and 12% on O (12% on O2). A mode can be low because its atoms are heavy, so these shares needn't show which atom is held most loosely.", "A separate calculation of its harmonic spectrum, by frozen waves, found no imaginary mode at its own wavevectors."]}, "run_times": {"this_property": ["Drawing of randomly displaced supercells: 2 s on 4 vCPUs (AMD EPYC).", "Our DFT code, r²SCAN+U single point, 74 runs (spin-polarised): from 13 s (60 atoms, 6 k-points) to 53 s (100 atoms, 2×2×2 k-mesh) on 16 vCPUs (AMD EPYC), summing to 36 min.", "Our DFT code, PBEsol+U single point (20 atoms, 54 k-points, spin-polarised): 45 s on 4 vCPUs (Intel Xeon).", "Our DFT code, PBEsol+U single point (20 atoms, 200 k-points, spin-polarised): 12 s on 16 vCPUs (AMD EPYC).", "Our DFT code, PBEsol+U relaxation (20 atoms, 54 k-points, spin-polarised, 7 steps): 32 s on 16 vCPUs (AMD EPYC).", "Our DFT code, PBEsol+U single point with band energies, 2 runs (20 atoms, 200 k-points, spin-polarised): 17 s (bands at 35 k-points) and 43 s (bands at 101 k-points) on 16 vCPUs.", "Our DFT code, PBEsol+U DFPT permittivity and Born charges with their ground state (20 atoms, 72 k-points, 288-point k-mesh for the field's response in a reduced basis, spin-polarised): 5.3 min on 16 vCPUs (AMD EPYC).", "phono3py and FourPhonon, phonon Boltzmann transport with three-phonon scattering and randomly sampled four-phonon processes, after a fit of force constants to given forces (20 atoms, 315 three-phonon q-points): 6.2 min on 16 vCPUs (AMD EPYC).", "Together these used 13 vCPU-hours."]}}